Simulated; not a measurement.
{"series": "Sharp joins with N-terminated TiN(111)", "what_changes": "the other conductor, and with it the match of the lattices", "about": "These values are gathered from the members' own records, and the series may have further members that aren't given here. A pair of members is compared in the methods that have both. The methods disagree on it if two put it in opposite orders, each by more than any stated margin, and it's otherwise too close to tell if one is within that margin. Signs are counted likewise. A percentage is null where the mean size is within the margin. Agreement between methods doesn't show that they're right.", "quantities": [{"quantity": "the specific resistance at 300 K, in fΩ m²", "methods_and_checks": [{"for": ["Cu(111)", "Al(111)", "Al-terminated CuAl2(110)", "Al3Sc(111)", "C54 TiSi2(001)", "Ir(111)", "Mo(110)", "MoSi2(110)", "NiSi(010)", "Rh(111)", "Ru(0001)", "RuAl(110)", "W(110)"], "about": "Landauer transmission at zero bias between perfect leads, by plane-wave DFT, with every method on one structure. The value is 1/G − (1/G₁ + 1/G₂)/2, where G₁ and G₂ are the ballistic conductances of the two leads alone. This method missed its lab check. On sharp joins of 27 pairs of elemental metals, the main method differed from the resistances measured in cold, mostly sputtered multilayers by a factor of 1.8 on average, with 16 too high, and several off by over threefold. A magnet counted by a quarter of the sum of its two spins' resistances. Without the 4 pairs that mix most in those samples the mean factor was 1.6. Where two pairs' measurements differ by over 75%, it ordered them rightly 83% of the time. Through a layer of h-BN it was many orders of magnitude under the one measurement, whose transferred sheet may not have been in clean contact. We found no usable measurement for a conducting liner, a residue or a compound's join."}, {"for": ["Co(0001)"], "about": "Landauer transmission at zero bias between perfect leads, by plane-wave DFT, with every method on one structure. The value is 1/G − (1/G₁ + 1/G₂)/2, where G₁ and G₂ are the ballistic conductances of the two leads alone. In a magnet each spin's resistance is found alone, and the two are combined in parallel. This method missed its lab check. On sharp joins of 27 pairs of elemental metals, the main method differed from the resistances measured in cold, mostly sputtered multilayers by a factor of 1.8 on average, with 16 too high, and several off by over threefold. A magnet counted by a quarter of the sum of its two spins' resistances. Without the 4 pairs that mix most in those samples the mean factor was 1.6. Where two pairs' measurements differ by over 75%, it ordered them rightly 83% of the time. Through a layer of h-BN it was many orders of magnitude under the one measurement, whose transferred sheet may not have been in clean contact. We found no usable measurement for a conducting liner, a residue or a compound's join."}], "members": [{"member": "Cu(111)", "note": "9:13 cells of TiN:Cu, with their closest rows of metal atoms 14° apart and strains of up to 0.8%. Other forms, in r²SCAN: 1.72 (0.02 J/m² higher).", "r²SCAN": 1.73, "PBEsol": 1.53, "LAK": 1.83}, {"member": "Al(111)", "note": "4:4 cells of TiN:Al, with their closest rows of metal atoms 0° apart and strains of up to 3.0%. Other forms, in r²SCAN: 1.88 (0.04 J/m² higher).", "r²SCAN": 1.9, "PBEsol": 1.73, "LAK": 1.99}, {"member": "Al-terminated CuAl2(110)", "note": "19:7 cells of TiN:CuAl2, with their closest rows of metal atoms 10° apart and strains of up to 1.4%. The given form has 18 atoms added to the upper CuAl2's perfect face. That takes diffusion, so a real interface needn't reach it. In r²SCAN, PBEsol and LAK: a crystal's potential in the slab strays from its bulk's by over 0.15 eV somewhere, so the slab may be too short.", "r²SCAN": 3.64, "PBEsol": 3.18, "LAK": 3.81}, {"member": "Al3Sc(111)", "note": "4:1 cells of TiN:Al3Sc, with their closest rows of metal atoms 0° apart and strains of up to 1.8%.", "r²SCAN": 2.64, "PBEsol": 2.42, "LAK": 2.76}, {"member": "C54 TiSi2(001)", "note": "7:3 cells of TiN:TiSi2, with their closest rows of metal or Si atoms 18° apart and strains of up to 2.3%. Other forms, in r²SCAN: 1.67 (0.01 J/m² higher).", "r²SCAN": 2.59, "PBEsol": 2.49, "LAK": 2.62}, {"member": "Co(0001)"}, {"member": "Ir(111)", "note": "13:16 cells of TiN:Ir, with their closest rows of metal atoms 14° apart and strains of up to 0.4%. Other forms, in r²SCAN: 1.36 (0.02 J/m² higher).", "r²SCAN": 1.65, "PBEsol": 1.46, "LAK": 1.75, "PBEsol+SOC": 1.47}, {"member": "Mo(110)", "note": "9:10 cells of TiN:Mo, with their closest rows of metal atoms 0° apart and strains of up to 0.7%.", "r²SCAN": 1.33, "PBEsol": 1.27, "LAK": 1.38}, {"member": "MoSi2(110)", "note": "7:3 cells of TiN:MoSi2, with their closest rows of metal or Si atoms 19° apart and strains of up to 0.6%. In r²SCAN, PBEsol and LAK: a crystal has few channels. ", "r²SCAN": 11.9, "PBEsol": 10.1, "LAK": 13.8}, {"member": "NiSi(010)", "note": "15:4 cells of TiN:NiSi, with their closest rows of metal or Si atoms 6° apart and strains of up to 3.0%. Other forms, in r²SCAN: 2.51 (0.02 J/m² higher).", "r²SCAN": 2.8, "PBEsol": 2.6, "LAK": 2.9}, {"member": "Rh(111)", "note": "7:9 cells of TiN:Rh, with their closest rows of metal atoms 19° apart and strains of up to 0.9%. Other forms, in r²SCAN: 1.22 (0.02 J/m² higher).", "r²SCAN": 1.44, "PBEsol": 1.28, "LAK": 1.54}, {"member": "Ru(0001)", "note": "7:9 cells of TiN:Ru, with their closest rows of metal atoms 19° apart and strains of up to 1.2%. Other forms, in r²SCAN: 1.12 (0.01 J/m² higher).", "r²SCAN": 1.21, "PBEsol": 1.12, "LAK": 1.27}, {"member": "RuAl(110)", "note": "10:6 cells of TiN:RuAl, with their closest rows of metal atoms 19° apart and strains of up to 1.2%. Other forms, in r²SCAN: 1.34 (0.00 J/m² higher).", "r²SCAN": 1.5, "PBEsol": 1.37, "LAK": 1.63}, {"member": "W(110)", "note": "9:10 cells of TiN:W, with their closest rows of metal atoms 0° apart and strains of up to 0.9%.", "r²SCAN": 1.49, "PBEsol": 1.42, "LAK": 1.54, "PBEsol+SOC": 1.59}]}, {"quantity": "the work of adhesion (the least, where several interfaces were parted), in J/m²", "methods_and_checks": ["Plane-wave DFT, at 0 K, with the other methods as single points. Works of adhesion missed our lab check, on 12 similar pairs, nearly all with Cu. Clean cells at 0 K differed from the measurements, most of which were made hot, by 99% of their size on average (10 too high)."], "members": [{"member": "Cu(111)", "note": "9:13 cells of TiN:Cu, with their closest rows of metal atoms 14° apart and strains of up to 0.8%.", "r²SCAN": 1.87, "PBEsol": 2.2, "RPBE": 0.97}, {"member": "Al(111)", "note": "4:4 cells of TiN:Al, with their closest rows of metal atoms 0° apart and strains of up to 3.0%.", "r²SCAN": 4.69, "PBEsol": 5.14, "RPBE": 3.71}, {"member": "Al-terminated CuAl2(110)", "note": "19:7 cells of TiN:CuAl2, with their closest rows of metal atoms 10° apart and strains of up to 1.4%. The given form has 18 atoms added to the upper CuAl2's perfect face. That takes diffusion, so a real interface needn't reach it. ", "r²SCAN": 3.97, "PBEsol": 4.51, "RPBE": 3.01}, {"member": "Al3Sc(111)", "note": "4:1 cells of TiN:Al3Sc, with their closest rows of metal atoms 0° apart and strains of up to 1.8%.", "r²SCAN": 4.46, "PBEsol": 5.06, "RPBE": 3.58}, {"member": "C54 TiSi2(001)", "note": "7:3 cells of TiN:TiSi2, with their closest rows of metal or Si atoms 18° apart and strains of up to 2.3%.", "r²SCAN": 2.7, "PBEsol": 3.16, "RPBE": 2.05}, {"member": "Co(0001)"}, {"member": "Ir(111)", "note": "13:16 cells of TiN:Ir, with their closest rows of metal atoms 14° apart and strains of up to 0.4%.", "r²SCAN": 1.85, "PBEsol": 2.22, "RPBE": 1.17}, {"member": "Mo(110)", "note": "9:10 cells of TiN:Mo, with their closest rows of metal atoms 0° apart and strains of up to 0.7%.", "r²SCAN": 4.62, "PBEsol": 5.59, "RPBE": 3.86}, {"member": "MoSi2(110)", "note": "7:3 cells of TiN:MoSi2, with their closest rows of metal or Si atoms 19° apart and strains of up to 0.6%.", "r²SCAN": 2.42, "PBEsol": 3.15, "RPBE": 1.83}, {"member": "NiSi(010)", "note": "15:4 cells of TiN:NiSi, with their closest rows of metal or Si atoms 6° apart and strains of up to 3.0%.", "r²SCAN": 2.45, "PBEsol": 2.88, "RPBE": 1.71}, {"member": "Rh(111)", "note": "7:9 cells of TiN:Rh, with their closest rows of metal atoms 19° apart and strains of up to 0.9%.", "r²SCAN": 2.03, "PBEsol": 2.48, "RPBE": 1.25}, {"member": "Ru(0001)", "note": "7:9 cells of TiN:Ru, with their closest rows of metal atoms 19° apart and strains of up to 1.2%.", "r²SCAN": 2.58, "PBEsol": 3.19, "RPBE": 1.82}, {"member": "RuAl(110)", "note": "10:6 cells of TiN:RuAl, with their closest rows of metal atoms 19° apart and strains of up to 1.2%.", "r²SCAN": 2.76, "PBEsol": 3.33, "RPBE": 2.0}, {"member": "W(110)", "note": "9:10 cells of TiN:W, with their closest rows of metal atoms 0° apart and strains of up to 0.9%.", "r²SCAN": 4.47, "PBEsol": 5.46, "RPBE": 3.74}]}]}